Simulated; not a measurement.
{"formula": "Pa2AmO6", "space_group": "P-3m1", "property": "orbital make-up of the electronic states", "method": {"name": "r²SCAN, with Löwdin's projections of the states", "program": "our DFT code", "known_error": "In our tests on 61 crystals, our DFT code and VASP agreed within 0.05 eV on a centre and 1 point on a share nine times in ten, but another choice of orbitals often changes a share by 10 to 60% of itself, and typically moves a centre by 0.1 eV, or by 0.3 for an early metal's d and 0.7 for a metal's p."}, "notes": ["Our DFT code projects the states on free atoms' orbitals, made orthogonal by Löwdin's method, and our own script averages over energy, so counts and shares are approximate.", "A shell's centre is the mean energy of the middle 80% of its filled states, over all its element's atoms, and its marks are the means around their 10% and 90% points. Its count includes its share of the bonds, so a formally empty shell has one too.", "What a shell has below the lowest energy that is counted, as in the 2s bands of N, O and F, is left out, so its count can be short.", "Energies are from the Fermi level, and states are counted down to −12 eV. A shell may have gaps between its marks, so its centre is a mean and needn't be a level. Weight in a distant band can pull a mark far out, and the centre too.", "In reality the 5f states of Pa and Am are much changed by spin–orbit coupling and by correlation, which are left out, so their figures are only a rough guide.", "Densities of states are of both spins, and are converged to about 5%, except beside narrow peaks and in dips. Those at the Fermi level are averaged over about 0.1 eV, so beside a steep edge they take in its tail.", "The rest of the states lies in shells that aren't named, such as most elements' outer s, or in no orbital, as between the atoms. Most metals' empty p shells aren't projected on, so their neighbours' counts and shares take in part of that weight.", "The d shells of Pa and Am are wide enough to take in part of the neighbours' states, so their weight in the filled states and at the Fermi level can be too high.", "The remaining notes are on the crystal's structure and ground state.", "Nearly all the compounds of Am from which the hull is built are copies of like elements' compounds, so a missing competing phase is likelier than usual.", "Few compounds of Pa have been made, so a missing competing phase is likelier than usual.", "A partly filled 5f shell has several states in r²SCAN, and a calculation can end in one that is up to 0.1 eV per atom above the lowest, with another gap and another ranking of the magnetic orders. In our tests against measurement, r²SCAN bound trivalent americium too weakly, by about 0.8 eV for each Am atom, and tetravalent by 0.4. So it can make americium divalent where it really isn't.", "The ground state's moments on americium are the spins alone, without the orbital moments that spin–orbit coupling brings. In trivalent americium, the usual kind, the orbital moment cancels the spin, so americium may really have no moment.", "r²SCAN can give a metal moments that are too large, or that the real one lacks, and can choose the wrong order."], "caution": "The crystal's structure or ground state is in some doubt; see the notes after the results.", "structure": {"cell": {"a": 3.897, "c": 9.343}, "sites": [["Pa", "2d", "1/3", "2/3", 0.3316], ["Am", "1a", 0, 0, 0], ["O", "2c", 0, 0, 0.2693], ["O", "2d", "1/3", "2/3", 0.1028], ["O", "2d", "1/3", "2/3", 0.5823]], "relaxed_in": "r²SCAN", "starting_structure": "a guess, made by putting other elements into another crystal's structure, with its cell estimated from like compounds, by learned potentials and a fit to DFT's volumes"}, "values": {"filled_shells": {"Pa 6d": {"electrons_per_atom": 1.5, "centre_eV": -6.74, "lower_mark_eV": -7.8, "upper_mark_eV": -5.0}, "Pa 5f": {"electrons_per_atom": 1.6, "centre_eV": -4.19, "lower_mark_eV": -6.6, "upper_mark_eV": -0.1}, "Am 6d": {"electrons_per_atom": 1.0, "centre_eV": -5.81, "lower_mark_eV": -7.1, "upper_mark_eV": -4.5}, "Am 5f": {"electrons_per_atom": 6.4, "centre_eV": -1.17, "lower_mark_eV": -2.7, "upper_mark_eV": -0.7}, "O 2p": {"electrons_per_atom": 4.6, "centre_eV": -5.56, "lower_mark_eV": -7.3, "upper_mark_eV": -4.2}}, "states_at_the_fermi_level_per_eV_per_atom": 0.5, "mean_states_per_eV_per_atom_in_ranges_from_the_fermi_level": {"−1.5 to 0 eV": 0.51, "−0.3 to 0 eV": 0.37, "0 to 0.3 eV": 0.94, "0 to 1.5 eV": 1.76}, "shares_at_the_fermi_level_percent": {"Pa 5f": 56, "Am 5f": 36, "O 2p": 4, "Pa 6d": 2, "Am 6d": 1, "the rest": 1}, "states_at_the_fermi_level_per_eV_per_atom_of_its_element": {"Pa 6d": 0.049, "Pa 5f": 1.24, "Am 6d": 0.029, "Am 5f": 1.58, "O 2p": 0.033}}, "ground_state": {"method": "r²SCAN", "program": "our DFT code", "energy_above_hull_meV_per_atom": 6, "magnetic_order": "antiferromagnetic"}, "notes_on_the_results": {"notes": ["Within 1.5 eV of the Fermi level the density of states, per eV and atom and averaged over about 0.1 eV, is highest (2.53) at +0.80 eV. It stays above half of that from +0.23 to +1.48 eV. Unaveraged, it is under 0.002, as in a gap or a very light band, from about −0.67 to −0.27 eV.", "The remaining notes are on the crystal's structure and ground state.", "r²SCAN puts the filled 5f levels of protactinium and americium too high and the empty ones too low, which can close a gap. Such salts are usually insulators, so the real crystal may well have a gap.", "Spin–orbit coupling takes the ground state's density of states at the Fermi level from 0.50 to 0.82 per eV per atom. So large a change may come from a sharp peak, and is then unreliable."]}, "run_times": {"this_property": ["Our DFT code, r²SCAN single point with density of states (18 atoms, 486 k-points, 3,179-point k-mesh for the density of states, spin-polarised): 11 min on 16 vCPUs (Intel Xeon)."]}}